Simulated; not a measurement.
{"formula": "Zr3Ir2Zn", "space_group": "P4/mmm", "property": "Mössbauer parameters", "of": {"nucleus": "193Ir"}, "method": {"name": "r²SCAN", "program": "dft", "known_error": "These runs use's own PAW data, which differ from the ground state's."}, "notes": ["Spin–orbit coupling is left out, which can move the gradients at and beside Ir. In our tests it moved some heavy elements' by next to nothing, and Bi's in Bi₂Se₃ by over half."], "values": {"sites": {"Ir": {"isomer_shift_mm_per_s": 1.69, "quadrupole_splitting_mm_per_s": -1.73, "Vzz_1e21_V_per_m2": -11.2, "asymmetry": 0, "Vzz_axis": "along c (along its bonds to Ir and Zn)"}}}, "structure": {"cell": {"a": 3.38, "c": 9.446}, "sites": [["Zr", "1a", 0, 0, 0], ["Zr", "2g", 0, 0, 0.3278], ["Ir", "2h", 0.5, 0.5, 0.166], ["Zn", "1d", 0.5, 0.5, 0.5]], "relaxed_in": "r²SCAN", "starting_structure": "a calculated one from the Alexandria database"}, "ground_state": {"method": "r²SCAN", "program": "dft", "energy_above_hull_meV_per_atom": 92, "magnetic_order": "none"}, "notes_on_the_results": {"notes": ["The parameters are for atoms at rest. Velocities are for the γ ray of 73 keV. The splitting has the sign of eQVzz, for the ground level's tabulated quadrupole moment Q of +751 mb (Stone, IAEA, INDC(NDS)-0833, 2021).", "By Löwdin's projections in the DFT code, Ir's d orbitals hold 8.04 electrons, and dxy + dx²−y² − (dxz + dyz)/2 − dz² is +0.04, with z along the axis of Vzz. These counts move charge from anions to cations, so they compare only between sites with like neighbours, and to about 0.03 electron. A positive imbalance makes Vzz more positive, but uneven p orbitals, which aren't counted, often outweigh it.", "The isomer shift is against Ir metal, from the density at the nucleus by a straight line that is fitted to the measured shifts of 7 sites. So few sites make the known error itself unsure, and five of them are complex ions, which we calculated in salts of our own choice."]}, "run_times": {"this_property": ["r²SCAN single point with electric field gradients (6 atoms, 3,468 k-points): 71 s on 4 vCPUs (Intel Xeon).", "r²SCAN single point with electric field gradients on a coarser k-mesh as a check (6 atoms, 1,690 k-points): 38 s on 4 vCPUs (Intel Xeon).", "r²SCAN single point (6 atoms, 864 k-points): 19 s on 4 vCPUs (Intel Xeon).", "Together these used 8.5 vCPU-minutes."]}}